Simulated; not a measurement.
{"formula": "Cs2SnSb2", "space_group": "Ibam", "property": "orbital make-up of the electronic states", "method": {"name": "r²SCAN+rVV10, with Löwdin's projections of the states", "program": "our DFT code", "known_error": "In our tests on 61 crystals, our DFT code and VASP agreed within 0.05 eV on a centre and 1 point on a share nine times in ten, but another choice of orbitals often changes a share by 10 to 60% of itself, and typically moves a centre by 0.1 eV, or by 0.3 for an early metal's d and 0.7 for a metal's p."}, "notes": ["Our DFT code projects the states on free atoms' orbitals, made orthogonal by Löwdin's method, and our own script averages over energy, so counts and shares are approximate.", "A shell's centre is the mean energy of the middle 80% of its filled states, over all its element's atoms, and its marks are the means around their 10% and 90% points. Its count includes its share of the bonds, so a formally empty shell has one too.", "Energies are from the valence-band top, and states are counted down to −17 eV. A shell may have gaps between its marks, so its centre is a mean and needn't be a level. Weight in a distant band can pull a mark far out, and the centre too.", "The shares of the highest filled and the lowest empty state are means over any states that are degenerate with them. Those within 0.3 eV can differ, since a flatter band nearby can outweigh that state.", "The rest of the states lies in shells that aren't named, such as most elements' outer s, or in no orbital, as between the atoms. Most metals' empty p shells aren't projected on, so their neighbours' counts and shares take in part of that weight.", "The empty d shell of Cs isn't projected on, so the other atoms' shares take in part of that weight.", "These states are calculated without spin–orbit coupling, which would split Cs 5p, Sb 5p and Sn 5p.", "The remaining notes are on the crystal's structure and ground state.", "Without spin–orbit coupling, a narrow gap in r²SCAN+rVV10 of a compound of Sb, Te, Hg or Tl can be too wide as well as too narrow."], "structure": {"cell": {"a": 8.05, "b": 15.502, "c": 7.447}, "sites": [["Cs", "8j", 0.1694, 0.358, 0], ["Sn", "4a", 0, 0, 0.25], ["Sb", "8j", 0.1768, 0.1037, 0]], "relaxed_in": "r²SCAN+rVV10", "starting_structure": "a calculated one, made by putting other elements into a structure from the Materials Project or the Crystallography Open Database and relaxing it with the learned potential PET-OMat"}, "values": {"filled_shells": {"Cs 5p": {"electrons_per_atom": 6.0, "centre_eV": -9.46, "lower_mark_eV": -9.8, "upper_mark_eV": -9.0}, "Sn 5s": {"electrons_per_atom": 1.4, "centre_eV": -7.61, "lower_mark_eV": -10.8, "upper_mark_eV": -5.3}, "Sn 5p": {"electrons_per_atom": 2.5, "centre_eV": null, "lower_mark_eV": null, "upper_mark_eV": -1.5}, "Sb 5s": {"electrons_per_atom": 1.7, "centre_eV": -8.4, "lower_mark_eV": -10.5, "upper_mark_eV": -4.8}, "Sb 5p": {"electrons_per_atom": 4.0, "centre_eV": -1.47, "lower_mark_eV": -4.5, "upper_mark_eV": -0.4}}, "shares_within_0.3_eV_of_the_valence_band_top_percent": {"Sb 5p": 95, "the rest": 5}, "shares_within_0.3_eV_of_the_conduction_band_bottom_percent": {"Sb 5p": 53, "Sn 5s": 22, "Sn 5p": 3, "the rest": 21}, "shares_of_the_highest_filled_state_percent": {"Sb 5p": 97, "the rest": 3}, "shares_of_the_lowest_empty_state_percent": {"Sb 5p": 47, "Sn 5s": 23, "Sn 5p": 2, "the rest": 27}}, "ground_state": {"method": "r²SCAN+rVV10", "program": "our DFT code", "energy_above_hull_meV_per_atom": 0, "magnetic_order": "none"}, "notes_on_the_results": {"notes": ["Part of Sn 5p lies far down, among the s bands, which pull its lower mark down to −9.3 eV, and can pull its centre too, which comes out at −3.60 eV, so neither is given as a value.", "The highest energy at which Cs 5p holds most of the states is −8.96 eV, with no empty range between that and the next filled states."]}, "run_times": {"this_property": ["Our DFT code, r²SCAN+rVV10 single point with density of states (10 atoms, 5×5×5 k-mesh, 9×9×9 k-mesh for the density of states): 50 s on 16 vCPUs (Intel Xeon)."]}}